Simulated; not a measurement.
{"formula": "C8H8Br2N2O3", "space_group": "Cc", "property": "band gap under pressure", "method": {"name": "r²SCAN+rVV10, from cells of slightly less and more volume with the shape and atoms relaxed, at 0 K", "program": "dft", "known_error": "In our tests of r²SCAN on nine mostly stiff crystals without moments, the gap's dE/d ln V was on average 1.0 eV from the measured one and its dE/dP 7 meV per GPa, though a soft crystal's error per GPa can be many times that."}, "notes": ["Its molecules, chains or layers are only weakly bound to one another, so the modulus, and any slope per GPa, is rough.", "The remaining notes are on the crystal's structure and ground state.", "In a crystal of molecules, the gap in r²SCAN+rVV10 was typically 35 to 45% narrower than by G₀W₀ in our tests."], "structure": {"cell": {"a": 6.517, "b": 15.88, "c": 9.658, "beta": 92.55}, "sites": [["C", "4a", 0, 0.0317, 0], ["C", "4a", 0.0797, 0.1489, 0.1498], ["C", "4a", 0.1235, 0.194, 0.9117], ["C", "4a", 0.1845, 0.2807, 0.8939], ["C", "4a", 0.231, 0.0552, 0.9938], ["C", "4a", 0.2375, 0.1476, 0.0365], ["C", "4a", 0.3943, 0.3195, 0.4434], ["C", "4a", 0.4024, 0.3861, 0.5568], ["H", "4a", 0.0485, 0.2111, 0.1911], ["H", "4a", 0.1215, 0.1064, 0.235], ["H", "4a", 0.1532, 0.162, 0.814], ["H", "4a", 0.2882, 0.0425, 0.8919], ["H", "4a", 0.2555, 0.3965, 0.603], ["H", "4a", 0.3421, 0.4566, 0.8741], ["H", "4a", 0.3894, 0.1731, 0.0611], ["H", "4a", 0.4764, 0.4819, 0.0759], ["O", "4a", 0.0868, 0.3653, 0.3345], ["O", "4a", 0.3327, 0.3317, 0.2015], ["O", "4a", 0.4216, 0.4915, 0.3675], ["N", "4a", 0.2372, 0.3491, 0.8774], ["N", "4a", 0.261, 0.3421, 0.3144], ["Br", "4a", 0.2629, 0.2166, 0.5087], ["Br", "4a", 0.4072, 0.0129, 0.6202]], "relaxed_in": "r²SCAN+rVV10", "starting_structure": "a measured one from the Crystallography Open Database"}, "values": {"gap_slope_with_pressure_meV_per_GPa": -111, "gap_slope_with_log_volume_eV": 1.56, "least_direct_gap_slope_with_log_volume_eV": 1.43, "hydrostatic_bulk_modulus_GPa": 14.1}, "ground_state": {"method": "r²SCAN+rVV10", "program": "dft", "energy_above_hull_meV_per_atom": 472, "band_gap_eV": 2.69, "magnetic_order": "none"}, "notes_on_the_results": {"notes": ["With 2% less and more volume (steps of 0.02 in ln V), and the shape and atoms relaxed, the pressure changes by +0.31 and −0.26 GPa, which is a bulk modulus of 14.1 GPa. Each 1% of volume changes a by 0.41%, b by 0.09% and c by 0.49%, and the angles too.", "The r²SCAN+rVV10 gap changes by −32 meV when squeezed and by +30 meV when stretched, so dE/d ln V is 1.56 eV and dE/dP is −110.6 meV per GPa.", "The least direct gap changes by −29 meV when squeezed and by +28 meV when stretched, so its dE/d ln V is 1.43 eV and its dE/dP is −101.7 meV per GPa."]}, "run_times": {"this_property": ["r²SCAN+rVV10 relaxation in a fixed cell, 9 runs (46 atoms, 80 k-points): from 46 s (1 step) to 1.7 min (8 steps) on 16 vCPUs, summing to 11 min.", "r²SCAN+rVV10 single point with band energies, 3 runs (46 atoms, 24 k-points, bands at 54 k-points): 28 to 36 s each on 16 vCPUs (Intel Xeon), summing to 96 s.", "Together these used 3.4 vCPU-hours."]}}